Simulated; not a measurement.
{"formula": "ScIr5Al4", "space_group": "P4/mmm", "property": "Mössbauer parameters", "of": {"nucleus": "193Ir"}, "method": {"name": "r²SCAN", "program": "dft", "known_error": "These runs use's own PAW data, which differ from the ground state's."}, "notes": ["Spin–orbit coupling is left out, which can move the gradients at and beside Ir. In our tests it moved some heavy elements' by next to nothing, and Bi's in Bi₂Se₃ by over half."], "structure": {"cell": {"a": 2.981, "c": 15.838}, "sites": [["Sc", "1a", 0, 0, 0], ["Ir", "1d", 0.5, 0.5, 0.5], ["Ir", "2h", 0.5, 0.5, 0.1196], ["Ir", "2h", 0.5, 0.5, 0.3111], ["Al", "2g", 0, 0, 0.2099], ["Al", "2g", 0, 0, 0.4039]], "relaxed_in": "r²SCAN", "starting_structure": "a calculated one from the Alexandria database"}, "values": {"sites": {"Ir1": {"isomer_shift_mm_per_s": -0.47, "quadrupole_splitting_mm_per_s": -0.12, "Vzz_1e21_V_per_m2": -0.75, "asymmetry": 0, "Vzz_axis": "along c"}, "Ir2": {"isomer_shift_mm_per_s": 0.48, "quadrupole_splitting_mm_per_s": 1.36, "Vzz_1e21_V_per_m2": 8.83, "asymmetry": 0, "Vzz_axis": "along c"}, "Ir3": {"isomer_shift_mm_per_s": -0.49, "quadrupole_splitting_mm_per_s": -0.17, "Vzz_1e21_V_per_m2": -1.13, "asymmetry": 0, "Vzz_axis": "along c"}}, "mean_isomer_shift_mm_per_s": -0.1}, "ground_state": {"method": "r²SCAN", "program": "dft", "energy_above_hull_meV_per_atom": 12, "magnetic_order": "none"}, "notes_on_the_results": {"notes": ["The parameters are for atoms at rest. Velocities are for the γ ray of 73 keV. The splitting has the sign of eQVzz, for the ground level's tabulated quadrupole moment Q of +751 mb (Stone, IAEA, INDC(NDS)-0833, 2021). A site's number counts its element's sites in the structure's order.", "By Löwdin's projections in the DFT code, Ir1's d orbitals hold 8.19 electrons, and dxy + dx²−y² − (dxz + dyz)/2 − dz² is −0.01, with z along the axis of Vzz; Ir2's d orbitals hold 8.16 electrons, and dxy + dx²−y² − (dxz + dyz)/2 − dz² is −0.06, with z along the axis of Vzz; Ir3's d orbitals hold 8.19 electrons, and dxy + dx²−y² − (dxz + dyz)/2 − dz² is −0.03, with z along the axis of Vzz. These counts move charge from anions to cations, so they compare only between sites with like neighbours, and to about 0.03 electron. A positive imbalance makes Vzz more positive, but uneven p orbitals, which aren't counted, often outweigh it.", "The isomer shift is against Ir metal, from the density at the nucleus by a straight line that is fitted to the measured shifts of 7 sites. So few sites make the known error itself unsure, and five of them are complex ions, which we calculated in salts of our own choice."]}, "run_times": {"this_property": ["r²SCAN single point with electric field gradients (10 atoms, 2,888 k-points): 1.7 min on 4 vCPUs (Intel Xeon).", "r²SCAN single point with electric field gradients on a coarser k-mesh as a check (10 atoms, 1,350 k-points): 34 s on 4 vCPUs (Intel Xeon).", "r²SCAN single point (10 atoms, 676 k-points): 17 s on 4 vCPUs (AMD EPYC).", "Together these used 10 vCPU-minutes."]}}